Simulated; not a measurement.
{"formula": "Mn(BH4)2", "space_group": "I4_1/acd", "property": "band gap and magnetic moments under pressure", "method": {"name": "r²SCAN, from cells of slightly less and more volume with the shape and atoms relaxed, at 0 K", "program": "dft", "known_error": "In our tests of r²SCAN on nine mostly stiff crystals without moments, the gap's dE/d ln V was on average 1.0 eV from the measured one and its dE/dP 7 meV per GPa, though a soft crystal's error per GPa can be many times that, and those tests say nothing of a magnet's slopes."}, "notes": ["The remaining notes are on the crystal's structure and ground state.", "The measured crystal that matches it was made under high pressure, and may be only metastable at normal pressure.", "r²SCAN can choose the wrong magnetic order, or give one to a crystal that really has none."], "caution": "The crystal's structure or ground state is in some doubt; see the notes after the results.", "values": {"gap_slope_with_pressure_meV_per_GPa": -105, "gap_slope_with_log_volume_eV": 3.09, "least_direct_gap_slope_with_log_volume_eV": 3.04, "log_moment_slope_with_log_volume": 0.08, "hydrostatic_bulk_modulus_GPa": 29.4}, "structure": {"origin_choice": 2, "cell": {"a": 7.534, "c": 12.436}, "sites": [["Mn", "8b", 0, 0.25, 0.125], ["B", "16e", 0.0352, 0, 0.25], ["H", "32g", 0.0611, 0.0038, 0.8294], ["H", "32g", 0.1197, 0.1184, 0.9954]], "relaxed_in": "r²SCAN", "starting_structure": "a measured one from the Crystallography Open Database"}, "ground_state": {"method": "r²SCAN", "program": "dft", "energy_above_hull_meV_per_atom": 2, "band_gap_eV": 3.52, "magnetic_order": "antiferromagnetic"}, "notes_on_the_results": {"notes": ["With 2% less and more volume (steps of 0.02 in ln V), and the shape and atoms relaxed, in the same magnetic order, the pressure changes by +0.61 and −0.56 GPa, which is a bulk modulus of 29.4 GPa. Each 1% of volume changes a by 0.46% and c by 0.08%.", "The r²SCAN gap changes by −62 meV when squeezed and by +62 meV when stretched, so dE/d ln V is 3.09 eV and dE/dP is −105.2 meV per GPa.", "The least direct gap changes by −61 meV when squeezed and by +61 meV when stretched, so its dE/d ln V is 3.04 eV and its dE/dP is −103.3 meV per GPa.", "The integral of the spin density's size, which is 0.44 μB per atom, changes by −0.16% when squeezed and by +0.16% when stretched, so d ln m/d ln V is 0.08.", "The remaining notes are on the crystal's structure and ground state.", "Its volume ends 6% smaller than in the measured structure from which it began, which is beyond the usual error.", "Without a U, the gap in r²SCAN of a compound with moments on an open d shell can be several times too narrow."]}, "run_times": {"this_property": ["r²SCAN relaxation in a fixed cell, 5 runs (44 atoms, 5×5×5 k-mesh, spin-polarised): from 20 s (2 steps) to 34 s (5 steps) on 16 vCPUs (AMD EPYC), summing to 2.3 min.", "r²SCAN single point with band energies, 3 runs (44 atoms, 5×5×5 k-mesh, bands at 34 k-points, spin-polarised): 23 to 33 s each on 16 vCPUs, summing to 80 s.", "Together these used 58 vCPU-minutes."]}}